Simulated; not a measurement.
{"formula": "Ca2NbN3", "space_group": "C2/c", "property": "relaxed structure and formation energy", "method": {"name": "r²SCAN", "program": "dft", "known_error": "On compounds other than oxides and halides in our tests, it missed measured formation enthalpies by 0.06 eV per atom and volumes by 1.6% on average. Its competing phases and elements may have used any of our builds. Put on one zero, their energies agreed within 0.13 meV per atom in nine of ten, but about one magnetic run in fifty ended in another state."}, "notes": ["The hull is built from a list of measured and predicted phases of these elements, in the same method. Most of those were relaxed by a learned potential and then loosely by DFT, which in a few left the potential's cell as it was.", "In our tests the cohesive energies of 22 transition metals missed by 0.4 eV per atom on average, and a compound carries its elements' errors in proportion.", "A label such as N1 counts that element's sites, in the structure's order.", "The formation energy is relative to fcc Ca, bcc Nb and N₂ molecules.", "The gap in r²SCAN is typically 20 to 30% too narrow, by our tests."], "caution": "Some of these results are doubtful; see the notes after them.", "values": {"formation_energy_eV_per_atom": -1.399, "energy_above_hull_meV_per_atom": 17, "cohesive_energy_eV_per_atom": 5.56, "band_gap_eV": 1.44, "gap_is_direct": false, "least_direct_gap_eV": 1.87, "density_g_per_cm3": 3.87, "volume_Å3_per_atom": 15.37, "magnetic_order": "none", "dimensions_of_bonding": 3, "is_polar": false, "nearest_neighbours_Å": {"Nb–N": 1.93, "Ca–N": 2.36}, "neighbours": {"Ca": "5 N at 2.36 to 2.48 Å [CaN₅ trigonal bipyramid]", "Nb": "5 N (1 at 1.93, 2 at 2.01 and 2 at 2.21 Å) and 2 Nb at 3.17 Å [NbN₅ trigonal bipyramid]", "N1": "1 Nb at 1.93 Å and 4 Ca (2 at 2.39 and 2 at 2.43 Å)", "N2": "2 Nb at 2.01 and 2.21 Å and 3 Ca (1 at 2.36, 1 at 2.40 and 1 at 2.48 Å)"}, "shortest_distances_of_other_pairs_Å": {"Ca–Ca": 3.18, "Ca–Nb": 3.27}, "lowest_mixture_of_other_formulas": [{"formula": "Ca5NbN5", "space_group": "Pbcm", "share_of_atoms": 0.611, "formation_energy_eV_per_atom": -1.271, "structure_is_by_analogy": true}, {"formula": "CaNb2N4", "space_group": "Cmcm", "share_of_atoms": 0.389, "formation_energy_eV_per_atom": -1.25, "structure_is_by_analogy": true}], "energy_above_that_mixture_meV_per_atom": -136}, "structure": {"cell": {"a": 10.343, "b": 6.724, "c": 5.949, "beta": 116.94}, "sites": [["Ca", "8f", 0.1672, 0.0837, 0.0798], ["Nb", "4e", 0, 0.4195, 0.25], ["N", "4e", 0, 0.1332, 0.25], ["N", "8f", 0.1416, 0.4385, 0.0617]], "relaxed_in": "r²SCAN", "before_relaxation": {"source": "a guess, made by putting other elements into another crystal's structure, and relaxing or resizing it with learned potentials", "space_group": "C2/c", "cell": {"a": 10.359, "b": 6.691, "c": 5.988, "beta": 116.98}, "sites": [["Ca", "8f", 0.1674, 0.0833, 0.0796], ["Nb", "4e", 0, 0.4186, 0.25], ["N", "4e", 0, 0.1309, 0.25], ["N", "8f", 0.1415, 0.4387, 0.0616]]}}, "notes_on_the_results": {"notes": ["A learned potential took the relaxation's first steps, and DFT finished it. Its relaxation looked for no distortion of lower symmetry, except any that an order of spins or orbitals brings. A separate calculation of its harmonic phonons, in the same method, gave an imaginary mode. That may mean that the crystal would distort at 0 K. These values are for the structure as given.", "Through its 5 N, Ca shares edges with 4 Ca and 2 Nb, and corners with 4 Ca (Ca–N–Ca 106 to 164°) and 4 Nb. Through its 5 N, Nb shares edges with 4 Ca and 2 Nb, and corners with 8 Ca.", "The crystal lies 17 meV per atom above another structure of this formula, one from our own calculations in space group Cc. That structure has a formation energy of −1.416 eV per atom and 13.8 Å³ per atom, and is listed with 12 atoms in its primitive cell. On its own mesh of k-points, that structure's gap is 2.4 eV in r²SCAN.", "The relaxed crystal is itself among the listed phases, one built by analogy with a form of Mg₂NbN₃.", "No moments survive from a start with parallel spins.", "The band gap is indirect, from Γ to a point near k = (0.56, 0, −0.3). The least direct gap lies at a point near k = (0.57, 0, −0.29). Here k is in the reciprocal axes of the conventional cell."]}, "run_times": {"relaxation_and_ground_state": ["The learned potential PET-MAD, first guess at the structure, which DFT may not use (12 atoms): 17 s on 4 vCPUs (Intel Xeon).", "r²SCAN single point, 2 runs (12 atoms): 15 s (48 k-points, spin-polarised) and 20 s (240 k-points) on 4 vCPUs (AMD EPYC).", "r²SCAN relaxation (12 atoms, 48 k-points, 7 steps): 18 s on 4 vCPUs (AMD EPYC).", "r²SCAN single point with band energies (12 atoms, 48 k-points, bands at 117 k-points): 9 s on 16 vCPUs (AMD EPYC).", "r²SCAN single point with band energies, 2 runs (12 atoms, 48 k-points): 11 s (bands at 17 k-points) and 11 s (bands at 15 k-points) on 4 vCPUs (AMD EPYC).", "Together these used 8.5 vCPU-minutes."]}}